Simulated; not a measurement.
{"material": "amorphous SiO₂/largely crystalline HfO₂ with an oxide layer of 50% Ga and 50% Sn, at 3.6×10¹⁴ cations/cm²", "family": "thinner and thicker dipole layers between amorphous silica and largely crystalline hafnia", "design": {"dopant": "Sn", "codopant": "Ga", "share": 50, "cations": 4}, "added_cations_1e14_per_cm2": {"Ga": 1.81, "Sn": 1.81}, "method": "Learned potentials made this structure. NEP89 quenched the two films, and PET-MAD relaxed them, and then, with every mass set to 25 u, melted the middle of the stack at 5000 K, held it at 3200 K for 4.5 ps, cooled it to 1400 K in 9 ps and then to 100 K, and relaxed it. r²SCAN at 500 eV (PAW, Γ point, dipole correction) then relaxed it for up to 12 steps, towards 0.12 eV/Å. Atoms tagged 0 stayed where the potentials put them, and those tagged 2 moved as one body. The undoped stacks' and crystalline oxides' values were calculated beforehand in the DFT code, with the same PAW files. A threshold shift is the vacuum step of a blank, which is the same stack with a layer of HfO₂, less this stack's. The blank's layer has as many cations as this one. What HSE06 adds to the blank is taken from a blank with eight. No cell was tested for whether bonds still join the silica to the hafnia.", "check_against_measurements": "At this dose the method failed its check. With La, Al and Y, mean shifts from the blank were 0.165 V off, where predicting no shift gives 0.166, though the three came out in the measured order. From the stack with no layer, which wasn't the check's zero, they were 0.05 V off. The measured values were interpolated or scaled from other doses, and the other elements and quantities are unchecked at this one. No measured shift was compared for Ga. No measured shift was compared for Sn.", "limits": "There is no silicon channel, gate metal or fixed charge, and the layer was put at the interface by hand. The potentials have no explicit long-range electrostatics. PET-MAD's energies favour large dipoles more than r²SCAN's do, so it probably exaggerates differences between layers. The slab's free faces can set its gap. The melt's height is fixed by an assumed volume for each oxide, which the added thickness mostly repeats.", "note": "This is one small glass. Its step scatters from glass to glass by 0.6 to 1.2 V, depending on the layer, so only the mean of many is a prediction. A state's shares are as the DFT code divides it among the atoms, and another division would give other shares.", "zero_of_the_shifts": "The blank only adds HfO₂ to HfO₂, which should shift nothing, yet its vacuum step lies 0.21 ± 0.05 V from that of the stack with no layer, for an unknown cause. So the zero of these shifts is unsure by about that much, and those from the blank were mostly more negative than the measured ones.", "threshold_shift_of_all_cells_V": {"mean": 0.028, "standard_error": 0.079, "cells": 119, "mean_from_the_stack_with_no_layer": 0.277}, "r2SCAN": {"vacuum_step_hafnia_less_silica_eV": -1.648, "slab_gap_eV": 3.504, "highest_filled_state_shares": {"O": 0.95, "Si": 0.02, "Hf": 0.03, "Sn": 0.0, "Ga": 0.0}, "lowest_empty_state_shares": {"O": 0.54, "Si": 0.01, "Hf": 0.15, "Sn": 0.21, "Ga": 0.08}, "threshold_shift_V": 0.26, "largest_force_left_eV_per_angstrom": 0.108, "dopants": {"Ga": {"effective_coordination_number": 3.84, "oxygen_bond_angstrom": 1.837, "share_of_its_oxygens_on_Si": 0.25, "share_of_its_oxygens_on_Hf": 0.75}, "Sn": {"effective_coordination_number": 5.6, "oxygen_bond_angstrom": 2.074, "share_of_its_oxygens_on_Si": 0.33, "share_of_its_oxygens_on_Hf": 0.67}}, "Si_O_Si_bridges": 43, "oxygens_on_one_Si": 10, "O_O_bonds": 0}, "structure_from_the_learned_potentials": {"cell_angstrom": [10.5, 10.5, 28.0], "elements": "O O Si O Si O O O O O Si Si O O O O O O O Si O O Si O O O O O Si O O O O Si O Si O Si O O Si O O O Si O O O Si O Si Si Si Si Si O O O O O O O O O Si Si Si Si O Si O Si O O O Hf O O O O O O O Hf Hf O O O O O Hf Hf O O O O O O Hf Hf O O Hf O Hf O O Hf Hf O Hf Hf O O Hf O Hf O O Hf O O O O O O Hf O Hf O O Hf O O O Hf O Hf Hf O O Hf Hf O O Sn O Ga O O O Sn O O Ga", "tags": "11101100100001111100010011001010101110101001101101000000001100000111111121221212111222211121221111211111122112211222122221212222112211121122211211111111111", "positions_angstrom": [[2.165, 1.489, 10.504], [10.234, 4.636, 9.713], [1.294, 0.683, 9.414], [2.556, 7.418, 8.833], [9.251, 1.858, 12.449], [8.714, 0.426, 12.966], [2.048, 0.667, 8.006], [3.734, 3.728, 6.072], [1.281, 9.638, 9.927], [0.396, 8.59, 7.788], [4.088, 7.032, 8.482], [5.14, 9.681, 6.953], [4.251, 5.845, 7.395], [8.976, 3.094, 13.468], [2.744, 2.823, 12.7], [0.488, 5.549, 12.219], [0.38, 7.244, 10.169], [2.467, 6.738, 13.459], [7.866, 5.01, 7.683], [4.957, 4.532, 6.757], [5.914, 10.472, 8.155], [8.219, 10.472, 9.47], [1.022, 4.642, 8.646], [4.654, 8.32, 7.692], [6.491, 9.534, 12.803], [6.125, 9.087, 10.247], [7.579, 8.41, 7.984], [7.849, 2.363, 8.423], [1.142, 5.838, 13.686], [9.134, 9.117, 5.911], [2.325, 0.227, 12.916], [1.551, 3.405, 7.734], [6.922, 4.578, 9.983], [1.189, 8.236, 9.136], [7.254, 0.577, 15.078], [0.621, 5.708, 10.637], [5.555, 4.99, 12.176], [7.139, 3.821, 8.503], [3.736, 8.715, 14.625], [9.204, 5.132, 5.54], [3.917, 7.518, 13.58], [6.347, 9.361, 5.878], [3.873, 10.435, 6.28], [2.004, 5.156, 9.859], [6.038, 8.426, 11.712], [7.524, 7.031, 5.797], [7.204, 5.123, 14.461], [10.335, 1.369, 9.18], [2.306, 0.413, 6.422], [0.338, 1.782, 12.29], [7.704, 5.474, 6.135], [7.001, 9.549, 8.978], [0.225, 5.644, 5.928], [2.143, 3.384, 6.192], [7.676, 8.526, 6.358], [5.615, 3.677, 7.973], [6.231, 4.824, 5.728], [2.024, 1.841, 5.689], [4.944, 6.432, 9.776], [8.569, 2.13, 10.992], [0.423, 7.21, 5.472], [0.58, 5.734, 7.522], [1.295, 9.807, 5.756], [1.266, 4.502, 5.363], [0.193, 8.676, 6.196], [5.674, 5.108, 13.808], [6.066, 5.719, 10.785], [8.753, 1.493, 9.518], [6.857, 7.013, 11.468], [7.633, 10.09, 13.852], [2.707, 3.134, 16.643], [1.929, 1.568, 12.112], [9.19, 6.872, 20.802], [0.641, 9.458, 14.867], [7.44, 9.625, 22.576], [5.693, 8.336, 22.196], [2.024, 0.375, 16.981], [2.195, 4.352, 20.612], [3.871, 0.235, 18.934], [3.944, 1.942, 22.634], [2.167, 5.627, 17.003], [9.185, 5.477, 16.846], [5.707, 5.485, 17.089], [9.197, 3.094, 22.2], [0.442, 0.508, 21.102], [5.698, 4.344, 20.615], [0.446, 1.942, 22.629], [5.573, 0.186, 17.046], [0.401, 5.41, 18.918], [8.654, 3.051, 16.368], [9.191, 8.337, 22.194], [9.209, 9.432, 18.506], [3.938, 9.626, 22.57], [7.442, 7.185, 22.622], [0.423, 2.96, 18.174], [5.703, 2.67, 16.931], [3.936, 2.956, 18.789], [7.541, 8.184, 18.664], [7.442, 5.753, 21.096], [8.943, 4.362, 14.93], [7.439, 0.198, 18.846], [1.341, 4.446, 14.49], [5.718, 9.363, 18.496], [7.514, 5.494, 18.903], [2.205, 9.392, 18.527], [3.939, 7.187, 22.622], [3.942, 4.382, 22.568], [2.249, 4.135, 18.396], [2.442, 10.156, 14.775], [0.438, 9.628, 22.567], [3.941, 5.755, 21.096], [7.366, 6.742, 17.292], [7.516, 2.918, 18.665], [7.446, 1.94, 22.637], [3.943, 0.508, 21.108], [0.444, 4.383, 22.563], [7.346, 1.381, 16.916], [5.696, 9.595, 20.617], [2.193, 6.875, 20.798], [5.697, 3.09, 22.203], [2.195, 1.622, 20.814], [0.472, 0.206, 19.045], [5.692, 6.869, 20.806], [0.435, 8.243, 18.808], [2.19, 9.598, 20.612], [9.194, 4.347, 20.613], [2.195, 3.094, 22.198], [5.695, 1.619, 20.821], [4.008, 1.542, 17.239], [9.326, 0.442, 17.084], [9.193, 1.623, 20.816], [7.444, 0.505, 21.109], [3.906, 5.508, 18.919], [3.571, 1.335, 15.164], [5.715, 7.939, 16.966], [2.191, 8.339, 22.191], [3.955, 8.21, 18.784], [5.731, 4.008, 18.482], [0.441, 5.757, 21.09], [7.447, 4.381, 22.57], [9.186, 9.598, 20.616], [9.132, 4.054, 18.389], [3.976, 6.824, 17.339], [0.443, 7.187, 22.618], [9.371, 7.974, 16.804], [3.008, 3.224, 14.608], [4.987, 6.522, 14.285], [0.431, 1.257, 17.506], [10.416, 6.503, 14.598], [4.804, 3.964, 14.505], [2.226, 8.064, 16.944], [0.528, 6.796, 17.381], [4.502, 8.009, 12.15], [8.199, 8.663, 14.379], [9.824, 8.304, 14.949]]}, "structure_after_r2SCAN": {"cell_angstrom": [10.5, 10.5, 28.0], "elements": "O O Si O Si O O O O O Si Si O O O O O O O Si O O Si O O O O O Si O O O O Si O Si O Si O O Si O O O Si O O O Si O Si Si Si Si Si O O O O O O O O O Si Si Si Si O Si O Si O O O Hf O O O O O O O Hf Hf O O O O O Hf Hf O O O O O O Hf Hf O O Hf O Hf O O Hf Hf O Hf Hf O O Hf O Hf O O Hf O O O O O O Hf O Hf O O Hf O O O Hf O Hf Hf O O Hf Hf O O Sn O Ga O O O Sn O O Ga", "tags": "11101100100001111100010011001010101110101001101101000000001100000111111121221212111222211121221111211111122112211222122221212222112211121122211211111111111", "positions_angstrom": [[2.121, 1.56, 10.406], [10.213, 4.634, 9.7], [1.262, 0.675, 9.374], [2.556, 7.418, 8.833], [9.237, 1.655, 12.32], [8.613, 0.217, 12.648], [2.048, 0.667, 8.006], [3.734, 3.728, 6.072], [1.269, 9.645, 9.929], [0.396, 8.59, 7.788], [4.088, 7.032, 8.482], [5.14, 9.681, 6.953], [4.251, 5.845, 7.395], [8.931, 2.801, 13.404], [2.605, 2.841, 12.612], [0.377, 5.622, 12.23], [0.362, 7.254, 10.161], [2.658, 6.291, 13.332], [7.866, 5.01, 7.683], [4.957, 4.532, 6.757], [5.914, 10.472, 8.155], [8.213, 10.462, 9.476], [1.022, 4.642, 8.646], [4.654, 8.32, 7.692], [6.369, 9.363, 12.811], [6.13, 9.036, 10.224], [7.579, 8.41, 7.984], [7.849, 2.363, 8.423], [1.169, 5.749, 13.65], [9.134, 9.117, 5.911], [2.469, 0.174, 12.707], [1.551, 3.405, 7.734], [6.941, 4.534, 9.982], [1.189, 8.236, 9.136], [7.411, 0.342, 14.933], [0.569, 5.717, 10.63], [5.525, 4.895, 12.118], [7.139, 3.821, 8.503], [3.602, 8.495, 14.439], [9.204, 5.132, 5.54], [3.955, 7.298, 13.449], [6.347, 9.361, 5.878], [3.873, 10.435, 6.28], [1.972, 5.163, 9.89], [6.0, 8.309, 11.646], [7.524, 7.031, 5.797], [7.247, 4.912, 14.334], [10.314, 1.336, 9.074], [2.306, 0.413, 6.422], [0.325, 1.527, 12.255], [7.704, 5.474, 6.135], [7.001, 9.549, 8.978], [0.225, 5.644, 5.928], [2.143, 3.384, 6.192], [7.676, 8.526, 6.358], [5.615, 3.677, 7.973], [6.231, 4.824, 5.728], [2.024, 1.841, 5.689], [4.95, 6.394, 9.75], [8.621, 2.146, 10.909], [0.423, 7.21, 5.472], [0.58, 5.734, 7.522], [1.295, 9.807, 5.756], [1.266, 4.502, 5.363], [0.193, 8.676, 6.196], [5.702, 4.99, 13.742], [6.052, 5.654, 10.752], [8.753, 1.475, 9.456], [6.861, 6.926, 11.432], [7.658, 9.885, 13.661], [2.619, 2.876, 16.455], [1.918, 1.512, 12.004], [9.274, 6.622, 20.55], [0.607, 9.706, 14.72], [7.524, 9.375, 22.324], [5.777, 8.086, 21.944], [2.147, 0.177, 16.775], [2.278, 4.102, 20.361], [3.96, 0.009, 18.694], [4.028, 1.692, 22.383], [2.296, 5.411, 16.725], [9.332, 5.325, 16.591], [5.805, 5.311, 16.875], [9.28, 2.843, 21.949], [0.526, 0.258, 20.85], [5.782, 4.094, 20.364], [0.53, 1.692, 22.378], [5.639, -0.001, 16.81], [0.503, 5.214, 18.642], [8.72, 2.876, 16.216], [9.275, 8.087, 21.943], [9.282, 9.215, 18.262], [4.021, 9.376, 22.318], [7.525, 6.934, 22.371], [0.48, 2.733, 18.002], [5.785, 2.487, 16.695], [4.002, 2.762, 18.526], [7.597, 7.972, 18.476], [7.526, 5.503, 20.844], [9.014, 4.12, 14.766], [7.498, -0.019, 18.606], [1.051, 4.3, 14.403], [5.782, 9.153, 18.25], [7.624, 5.281, 18.644], [2.283, 9.153, 18.276], [4.023, 6.936, 22.37], [4.026, 4.131, 22.316], [2.3, 3.963, 18.172], [2.502, 10.084, 14.56], [0.521, 9.377, 22.315], [4.024, 5.505, 20.844], [7.462, 6.59, 17.063], [7.591, 2.71, 18.464], [7.53, 1.69, 22.385], [4.026, 0.258, 20.856], [0.528, 4.133, 22.312], [7.419, 1.178, 16.753], [5.78, 9.345, 20.366], [2.276, 6.624, 20.546], [5.78, 2.84, 21.951], [2.279, 1.372, 20.562], [0.57, -0.041, 18.8], [5.776, 6.618, 20.554], [0.494, 7.996, 18.47], [2.273, 9.348, 20.36], [9.278, 4.097, 20.361], [2.279, 2.844, 21.946], [5.779, 1.369, 20.569], [4.09, 1.352, 17.024], [9.404, 0.288, 16.911], [9.276, 1.373, 20.565], [7.527, 0.255, 20.857], [3.982, 5.293, 18.669], [3.649, 1.234, 14.94], [5.814, 7.764, 16.717], [2.275, 8.088, 21.94], [4.036, 7.987, 18.529], [5.817, 3.814, 18.235], [0.525, 5.507, 20.839], [7.53, 4.131, 22.319], [9.27, 9.348, 20.364], [9.215, 3.854, 18.167], [4.074, 6.613, 17.084], [0.526, 6.937, 22.366], [9.329, 7.876, 16.566], [2.941, 3.129, 14.501], [5.126, 6.464, 14.209], [0.538, 1.052, 17.285], [10.822, 6.716, 14.69], [4.7, 3.952, 14.449], [2.302, 7.851, 16.699], [0.606, 6.581, 16.991], [4.464, 7.838, 12.017], [8.347, 8.466, 14.034], [9.917, 8.417, 14.82]]}, "run_times": ["melt and quench of 2 cells with the learned potential PET-MAD, 64 runs (155 atoms): 1,915 to 4,981 s each on 4 vCPUs (AMD EPYC, Intel Xeon).", "r²SCAN relaxation, 128 runs (155 atoms): 108 to 999 s each on 16 vCPUs (AMD EPYC, Intel Xeon).", "HSE06 single point, 4 runs (155 atoms): 549 to 798 s each on 16 vCPUs (AMD EPYC, Intel Xeon)."]}